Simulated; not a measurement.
{"formula": "YbCd6", "space_group": "I23", "property": "a calculation that gave no result", "of": "relaxed structure and ground state", "method": {"name": "B3LYP", "program": "The DFT code and perhaps", "in_general": "The crystal is relaxed with density functional theory in a plane-wave PAW code, using B3LYP, a hybrid functional that was fitted to molecules, with a fifth of exact exchange, with spin. DFT starts from a learned potential's guess (PET-MAD or PET-OMat) where that lies near the starting structure, and from the starting structure too where the guess goes far. A few collinear magnetic orders are tried wherever a moment survives, and the relaxation keeps the starting symmetry unless such an order lowers it. All this is at 0 K, for perfectly ordered crystals, without zero-point energy, spin–orbit coupling, a Hubbard U or long-range dispersion forces. Here r²SCAN relaxes each crystal first and searches its magnetic orders. B3LYP then relaxes it again on a coarser k-mesh, and its energy is corrected to the usual mesh by the change that r²SCAN shows between the two. In HSE06, where we tested it, that leaves an error of about 2 meV per atom in an insulator, and up to 20 in a metal. Where both functionals give a crystal no moments and a gap of over 0.15 eV, and r²SCAN shows that the coarser mesh displaces its structure, that is corrected in the same way.", "caveats": ["In the real crystal, the Cd₄ tetrahedron at the centre of each cluster takes several orientations at random. Here they all have the same idealised one, with corners on the threefold axes."]}, "notes": ["Its times may leave out other runs that it had begun."], "structure": {"relaxed_in": null, "starting_structure": "one of 1971 from the Crystallography Open Database, in which we moved one misplaced Cd site", "before_relaxation": {"space_group": "I23", "cell": {"a": 15.638}, "sites": [["Yb", "24f", 0, 0.1879, 0.3014], ["Cd", "24f", 0, 0.2305, 0.0914], ["Cd", "8c", 0.43, 0.43, 0.43], ["Cd", "24f", 0.201, 0.114, 0.3434], ["Cd", "8c", 0.1645, 0.1645, 0.1645], ["Cd", "24f", 0, 0.4055, 0.3488], ["Cd", "12d", 0.4065, 0, 0], ["Cd", "8c", 0.8355, 0.8355, 0.8355], ["Cd", "24f", 0.799, 0.886, 0.6566], ["Cd", "12e", 0.1956, 0, 0.5]]}}, "notes_on_the_results": {"notes": ["It was stopped before it finished."]}, "run_times": {"this_calculation": ["The learned potential PET-MAD, first guess at the structure, which DFT may not use (84 atoms): 17 s on 4 vCPUs (AMD EPYC).", "r²SCAN single point, 5 runs (84 atoms): from 3.4 min (3×3×3 k-mesh, light settings) to 14 min (3×3×3 k-mesh, spin-polarised, light settings) on 16 vCPUs (AMD EPYC), summing to 41 min.", "r²SCAN relaxation, 2 runs (84 atoms): 6.9 min (2×2×2 k-mesh, 5 steps) and 30 min (3×3×3 k-mesh, 6 steps) on 16 vCPUs (AMD EPYC).", "B3LYP relaxation, unfinished (84 atoms, 2×2×2 k-mesh): 10 h on 32 vCPUs (Intel Xeon).", "Together these used 341 vCPU-hours."]}}